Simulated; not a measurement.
{"formula": "Ti7Rh", "space_group": "Immm", "property": "vacancy", "of": {"defect": "Rh vacancy", "charge": 0}, "method": {"name": "r²SCAN supercell, relaxed in a fixed cell", "program": "dft", "known_error": "In 25 pure metals the vacancy's energy was 0.3 eV from the measured one on average and up to 1.1 eV off; no alloy or metallic compound was checked, and of magnetic compounds only two oxides, whose O vacancies were 0.3 and 0.9 eV too high."}, "caution": "Some of these results are doubtful; see the notes after them.", "values": {"formation_energy_with_its_atom_put_in_its_element_eV": null, "element_as": null, "change_of_net_moment_muB": null}, "structure": {"cell": {"a": 3.091, "b": 4.525, "c": 18.902}, "sites": [["Ti", "2a", 0, 0, 0], ["Ti", "4i", 0, 0, 0.2644], ["Ti", "4j", 0.5, 0, 0.1312], ["Ti", "4j", 0.5, 0, 0.3894], ["Rh", "2c", 0.5, 0.5, 0]], "relaxed_in": "r²SCAN", "starting_structure": "a calculated one from the Alexandria database"}, "ground_state": {"method": "r²SCAN", "program": "dft", "energy_above_hull_meV_per_atom": 48, "magnetic_order": "antiferromagnetic"}, "notes_on_the_results": {"notes": ["Those differ slightly, which adds to the error of any difference between the runs, and can by itself fail a check.", "Its energy isn't settled. It changes the moments of atoms over 5.1 Å away by up to 0.7 μB, so the supercell has left the crystal's magnetic state. In a supercell of 64 atoms that repeats every 10.3 Å, the calculation gave 2.54 eV for the vacancy, against fcc Rh (space group Fm-3m). The cell's net moment changed by 3.25 μB. A lone vacancy's energy in this crystal may be very different, so nothing here counts as a value. A learned potential (PET-OMat) gave DFT its first guess.", "The remaining notes are on the crystal's structure and ground state.", "Only some starts reach its moments, and DFT often gives such a metal moments that the real one lacks, so this one's may not be real."]}, "run_times": {"this_property": ["The learned potential PET-OMat, relaxations of a supercell with a vacancy (63 atoms, 1 defect position): 27 s on 16 vCPUs (AMD EPYC).", "r²SCAN relaxation in a fixed cell, with its SCF unconverged (63 atoms, 16 k-points, spin-polarised, 3 steps): 35 min on 16 vCPUs (AMD EPYC).", "r²SCAN relaxation in a fixed cell (63 atoms, 16 k-points, spin-polarised, 8 steps): 2.9 h on 32 vCPUs (AMD EPYC).", "r²SCAN single point, 4 runs (spin-polarised): from 30 s (16 atoms, 64 k-points) to 10 min (63 atoms, 150 k-points) on 16 vCPUs (AMD EPYC), summing to 17 min.", "r²SCAN relaxation in a fixed cell (64 atoms, 16 k-points, spin-polarised, 5 steps): 4.3 min on 16 vCPUs (AMD EPYC).", "Together these used 107 vCPU-hours.", "Its runs, timed or not, include those on the perfect crystal, but not any shared ones behind its element's energy."]}}